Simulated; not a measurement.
{"formula": "DyBi2O4Cl", "space_group": "P4/mmm", "property": "effective masses", "method": {"name": "r²SCAN without spin–orbit coupling or phonons, as the bare bands' conductivity masses, averaged over each edge's carriers at 300 K", "program": "Our DFT code and BoltzTraP2 26.3.1", "known_error": "Without spin–orbit coupling, masses in compounds of Tl, Pb, Bi, Po or At can be far off, and in our tests on two lead chalcogenides were about four times the measured ones or more."}, "notes": ["A carrier's mass is the harmonic mean over directions.", "The distance to the next band is the least at one k-point, among the states within 0.1 eV of the edge.", "Spin–orbit coupling on its heavy atoms can change the masses markedly.", "Real 4f levels, which are left out, can lie within the gap, and then take the place of a band edge.", "The remaining notes are on the crystal's structure and ground state.", "Dy is calculated as trivalent, with its 4f electrons held in the core, so their moment and levels are left out. Its PAW file is pslibrary's, regenerated with an added f projector that was set by agreement with VASP.", "The gap in r²SCAN is typically 20 to 30% too narrow, by our tests.", "With spin–orbit coupling a gap in r²SCAN is usually too narrow, so it needn't be nearer the real one than the gap without.", "The ground state's values with spin–orbit coupling are our DFT code's without it, plus the changes that VASP finds in r²SCAN, since our DFT code can't add it with our PAW files that hold 4f electrons in the core."], "caution": "The crystal's structure or ground state is in some doubt; see the notes after the results.", "values": {"electron_mass_mₑ": 0.29, "electron_masses_by_direction_mₑ": {"in the ab plane": 0.25, "along c": 0.45}, "electron_density_of_states_mass_mₑ": 0.3, "effective_density_of_conduction_states_at_300_K_per_cm3": 4.1e+18, "conduction_bottom_at": "Γ", "distance_to_the_next_conduction_band_eV": 2.29, "hole_mass_mₑ": 1.1, "hole_masses_by_direction_mₑ": {"in the ab plane": 0.97, "along c": 1.4}, "hole_density_of_states_mass_mₑ": 2.0, "effective_density_of_valence_states_at_300_K_per_cm3": 7.2e+19, "valence_top_at": "R", "distance_to_the_next_valence_band_eV": 0.61}, "structure": {"cell": {"a": 3.858, "c": 8.976}, "sites": [["Dy", "1a", 0, 0, 0], ["Bi", "2h", 0.5, 0.5, 0.2771], ["O", "4i", 0, 0.5, 0.1534], ["Cl", "1b", 0, 0, 0.5]], "relaxed_in": "r²SCAN", "starting_structure": "a measured one from the Crystallography Open Database"}, "ground_state": {"method": "r²SCAN", "program": "our DFT code", "energy_above_hull_meV_per_atom": 0, "magnetic_order_without_4f_moments": "none"}, "notes_on_the_results": {"notes": ["The remaining notes are on the crystal's structure and ground state.", "The ground state's band edges weren't searched for again with spin–orbit coupling, so its gap with that may be too wide."]}, "run_times": {"this_property": ["Our DFT code, r²SCAN single point with band energies, 2 runs (8 atoms, 72 k-points): 5 s (bands at 50 k-points) and 8 s (bands at 54 k-points) on 4 vCPUs (AMD EPYC).", "Our DFT code, r²SCAN single point with band energies, 4 runs (8 atoms, 72 k-points): from 8 s (bands at 245 k-points) to 9 s (bands at 320 k-points) on 16 vCPUs (AMD EPYC), summing to 35 s.", "BoltzTraP2, band interpolation and Boltzmann transport (8 atoms, 3 bands, 546 irreducible k-points): 20 s on 4 vCPUs (Intel Xeon).", "Together these used 12 vCPU-minutes."]}}